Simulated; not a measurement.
{"formula": "Li4UO5", "space_group": "I4/m", "property": "point defect", "of": {"defect": "Ta on U's site"}, "method": {"name": "DD-RSH-CAM supercell at one k-point, with the atoms held where r²SCAN left them after a search in PBEsol, and corrected for its size", "program": "VASP 6.6.1, with our DFT code for the band gap and the permittivities, and pydefect 0.10.1 for the correction", "known_error": "Four deep acceptors' levels were 0.4 to 1.2 eV deeper than measured."}, "notes": ["Charges from +1 to −1 were calculated, in a supercell of 80 atoms whose images lie 9.5 Å apart. There, at one mean-value k-point, away from Γ, VASP relaxed nine defect structures with PBEsol, and then, with r²SCAN, the best at each charge that the defect held. A relaxation stops, often at its first step in the second functional, once it is predicted to gain under 4 meV more in the first or 8 meV in the second, and that gain is counted. One that runs out of steps may have up to 50 meV left. The size correction (after Kumagai and Oba) uses a static permittivity of 13 to 22 by axis.", "Where Ta has a partly filled d or f shell, its levels are less sure, since its structures and spins come from semilocal functionals, and a hybrid too can misplace such a shell. Much of the conduction-band bottom lies on U, whose 5f levels r²SCAN misplaces, so the defect's levels are less sure than usual.", "This Ta has no valence electron left to give once the defect's charge is −1, so at +1 the further holes are on the host's atoms. Only the nearest neighbours are listed, so longer bonds may be left out.", "The remaining notes are on the crystal's structure and ground state.", "Where empty 5f levels set the gap, that in r²SCAN can be far narrower than a hybrid functional's, and we haven't tested it against measurement.", "With spin–orbit coupling a gap in r²SCAN is usually too narrow, so it needn't be nearer the real one than the gap without."], "caution": "Some of these results are doubtful; see the notes after them.", "structure": {"cell": {"a": 6.689, "c": 4.44}, "sites": [["Li", "8h", 0.1854, 0.4191, 0], ["U", "2a", 0, 0, 0], ["O", "2b", 0, 0, 0.5], ["O", "8h", 0.0868, 0.7112, 0]], "relaxed_in": "r²SCAN", "starting_structure": "a calculated one from the Materials Project"}, "values": {"host_band_gap_eV": 5.81, "stable_charges": [1, -1], "transition_levels": [{"charges": "+1/-1", "above_valence_band_eV": 2.04, "below_conduction_band_eV": 3.78}]}, "ground_state": {"method": "r²SCAN", "program": "our DFT code", "energy_above_hull_meV_per_atom": 0, "magnetic_order": "none"}, "notes_on_the_results": {"notes": ["VASP then ran DD-RSH-CAM on three of the defect's structures and on the perfect cell, with the atoms held. Those are the states that were stable in r²SCAN or might become so, with any other spin that lay lowest in PBEsol but that neither of the two could hold, and the hybrid hasn't tested any other charge. The valence-band top is the perfect cell's highest level, moved by r²SCAN's step from its k-point to the true top, and the gap of 5.8 eV is DD-RSH-CAM's by our DFT code. These values leave out spin–orbit coupling, which narrows the ground state's gap by 0.42 eV. DD-RSH-CAM's share of exact exchange falls from 100% at short range to 25% at long range, which is the inverse of the crystal's electronic permittivity, and is half way between at 0.3 Å. Where a band edge is made of f levels, DD-RSH-CAM's gap can be far too wide. In our tests of CeO₂ and ThO₂, whose f shells are empty, it is 5.0 and 7.3 eV, where HSE06 gives 3.6 and 6.1.", "As the Fermi level rises through the gap, the defect's charge goes from +1 to −1. (+1/−1) lies 2.04 eV above the valence-band top and 3.78 eV below the conduction-band bottom. It takes more than one electron at once (negative U), and there the charge 0 lies 0.12 eV higher.", "Counting from the valence-band top, the study from r²SCAN's energies, in HSE06's gap of 4.0 eV, has (+1/0) unsettled at 0.48 eV; (0/−1) at 1.17 eV. That puts (0/−1) 2.86 eV below HSE06's conduction-band bottom. That study's energy at a charge of 0 isn't plain r²SCAN's, whose self-interaction tends to spread a carrier. The trapped hole's energy is taken from its orbital, as calculated in the same structure without that carrier.", "At a charge of −1, it has 6 O at 1.98 to 2.08 Å, where U had 6 O at 2.02 to 2.22 Å. At a charge of +1, it has 6 O at 1.86 to 2.09 Å, where U had 6 O at 2.02 to 2.22 Å, and lies 0.3 Å off the site, and two O have formed a bond of 1.55 Å.", "At a charge of 0, DD-RSH-CAM leaves a force of 1.7 eV/Å, net of any in the perfect cell, on an atom of a localised state that misses being stable by 0.12 eV, so that state might gain up to some tenths of an eV by relaxing. With self-interaction taken out, the study in r²SCAN traps a hole 1.17 eV from the valence-band top, at a charge of 0. Methods can differ by half an eV or more on such a carrier, even on one structure.", "The remaining notes are on the crystal's structure and ground state.", "Learned potentials relaxed some other structures of this formula and put them higher, and DFT didn't calculate them, so one may still be lower."]}, "run_times": {"this_property": ["Our DFT code, r²SCAN DFPT permittivity and Born charges with their ground state (10 atoms, 160 k-points, 640-point k-mesh for the field's response in a reduced basis, 1,024-point k-mesh for the sum of the electric susceptibility): 3.9 min on 4 vCPUs (Intel Xeon 6975P-C).", "Our DFT code, RPA@r²SCAN dielectric matrix at one q-point with its ground state (10 atoms, 2×2×2 k-mesh, 892 empty bands, 150 eV screening cutoff): 14 s on 4 vCPUs (Intel Xeon).", "Our DFT code, DD-RSH-CAM single point (10 atoms, 5×5×5 k-mesh): 42 s on 16 vCPUs (Intel Xeon).", "Our DFT code, DD-RSH-CAM's screened stand-in single point with band energies (10 atoms, 5×5×5 k-mesh, bands at 5 k-points): 95 s on 16 vCPUs (Intel Xeon).", "Our DFT code, r²SCAN single point (10 atoms, 96 k-points): 4 s on 4 vCPUs (AMD EPYC).", "Our DFT code, HSE06 single point with band energies (10 atoms, 5×5×5 k-mesh, bands at 5 k-points): 42 s on 16 vCPUs (AMD EPYC).", "Our DFT code, r²SCAN single point with band energies (10 atoms, 7×7×7 k-mesh, bands at 4 k-points): 9 s on 4 vCPUs (AMD EPYC).", "Our DFT code, r²SCAN DFPT Γ-point phonons, permittivity and Born charges with their ground state (10 atoms, 160 k-points, 640-point k-mesh for the field's response in a reduced basis, 1,024-point k-mesh for the sum of the electric susceptibility): 1.9 min on 16 vCPUs (AMD EPYC).", "pydefect, finite-size charge corrections, 17 runs: 2 to 4 s each on 4 vCPUs, summing to 44 s.", "Its runs, timed or not, include those on the perfect crystal, and the semilocal search for the defect's structures."]}}